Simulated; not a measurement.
{"material": "CaGe on Cd₂SeTe(110)", "family": "metallic compounds on III–V and II–VI semiconductors", "design": {"semiconductor": "Cd2SeTe", "face": "(110)", "contact": "CaGe"}, "name": "CaGe on Cd₂SeTe(110)", "semiconductor": "Cd2SeTe", "semiconductor_face": "(110)", "contact": "CaGe", "contact_structure": "CrB type", "contact_space_group": "Cmcm", "spin": "none, so any magnetic order is left out", "terminating_element": null, "segregated_element": null, "method": "Periodic cells of alternating semiconductor and contact, each with two interfaces and its own orientation of the contact, which takes the strain. The learned potential PET-MAD chose each cell's endings and arrangement. Our DFT code then relaxed all but the semiconductor's middle in r²SCAN (PAW, 480 eV). A barrier joins r²SCAN's Fermi level to the bulk's HSE06 band edges through the electrostatic potential in that middle, with spin–orbit coupling in the valence edge. It and the interface energy are means of the cell's two interfaces. The interface energy is against the bulk semiconductor and the strained contact, whose strain energy is the learned potential's, at the chemical potentials given, which are in the middle of any range that is left free, and against the pure element for any added atoms. That with no reservoir has each cell at the potentials that favour it least, of those that the two crystals allow with the difference between the two mixed elements held as given. A relaxation has settled once its forces are under 0.12 eV/Å and the next step promises under 0.03 eV, or once they are under 0.35 eV/Å and two steps have gained under 0.03 eV.", "check_against_measurements": {"summary": "This method failed its comparison with measurements on such contacts. Against 47 published barriers of cleanly laid contacts on III–V crystals, nearly all pure metals and two on an antimony-covered face, it was 0.30 eV off (root mean square), and 0.19 eV too low on average. The difference between two contacts on one crystal was 0.22 eV off, which is worse than the 0.17 eV of predicting none, though the difference between two semiconductors under one metal did beat that. These compounds, the ordered alloys and interface energies are unchecked. So these values are this method's, and aren't known to be a real contact's.", "properties": {}}, "notes": ["every interface is clean and at 0 K; the search lets the outer 3 to 4 Å of each crystal mix, which for a reactive metal can take up most or all of the contact, as that may be only 11 Å thick", "the search is short and can miss the lowest arrangement, and the barriers have no image lowering or band bending", "the k-mesh is shifted to leave out the zone's centre, so states at a band's very edge aren't sampled; a negative barrier means that the Fermi level lies in the band, and its size is rough", "VASP supplied the band edges' small steps from the k-mesh to the true extrema, and the spin–orbit shift", "the two mixed elements' chemical potentials differ as the energies of formation of CdSe and CdTe do, or as nearly as the contact allows", "Cd₂SeTe is an ordered crystal, which stands for the alloy with equal parts", "a parent compound's calculated gap is 0.2 to 0.4 eV too narrow, so this crystal's is probably narrower than the real alloy's", "the comparison with measurements above has no II–VI crystal; in a separate one, electron barriers on ZnS, ZnTe and CdTe were nearly 0.4 eV too low"], "caution": "Some of these results are doubtful; see the notes after them.", "electron_barrier_eV": -0.46, "hole_barrier_eV": 1.56, "hse06_band_gap_eV": 1.1, "interface_energy_J_per_m2": -1.12, "interface_energy_with_no_reservoir_J_per_m2": -0.26, "values_are": "means over the cells", "cells_without_a_result": 0, "barrier_standard_error_eV": 0.11, "barrier_standard_error_is": "from these cells' scatter", "chemical_potentials_against_the_elements_eV": {"Cd": -0.55, "Se": -0.95, "Te": -0.55, "Ca": -0.76, "Ge": -0.76}, "cells": [{"contact_face": "(010)", "contact_strains_percent": [5.2, -1.3], "area_angstrom2": 113.9, "formula": "Ca35Cd40Ge24Se25Te21", "electron_barrier_eV": -0.57, "hole_barrier_eV": 1.67, "interface_energy_J_per_m2": -1.11, "rough_electron_barriers_at_the_semiconductors_upper_and_lower_faces_from_the_field_in_its_middle_eV": [-0.7, -0.45], "k_mesh": [4, 2, 1], "largest_force_eV_per_angstrom": 0.081, "relaxation_settled": true, "thickest_mixed_layer_angstrom": 0.2, "contact_atoms": 59, "contact_atoms_over_3.6_angstrom_from_the_semiconductors": 36, "structure_from_the_learned_potential": {"lattice_angstrom": [[9.002, 0.0, 0.0], [0.0, 12.648, 0.0], [-2.516, -3.077, 38.157]], "species": ["Ge", "Ge", "Ge", "Ge", "Ge", "Ge", "Ca", "Ca", "Ca", "Ca", "Ca", "Ca", "Ca", "Se", "Ca", "Ca", "Se", "Ca", "Se", "Cd", "Se", "Ca", "Se", "Cd", "Te", "Te", "Te", "Te", "Cd", "Cd", "Cd", "Cd", "Se", "Cd", "Se", "Cd", "Se", "Cd", "Se", "Cd", "Cd", "Te", "Cd", "Te", "Cd", "Te", "Cd", "Te", "Se", "Cd", "Se", "Cd", "Se", "Cd", "Se", "Cd", "Cd", "Te", "Cd", "Te", "Cd", "Te", "Cd", "Te", "Se", "Cd", "Se", "Cd", "Se", "Cd", "Se", "Cd", "Cd", "Te", "Cd", "Te", "Cd", "Te", "Cd", "Te", "Se", "Cd", "Se", "Cd", "Se", "Cd", "Se", "Cd", "Cd", "Cd", "Cd", "Cd", "Te", "Te", "Te", "Te", "Cd", "Cd", "Te", "Se", "Se", "Ca", "Ca", "Ca", "Ca", "Se", "Se", "Ca", "Ca", "Ca", "Ca", "Ca", "Ca", "Ca", "Ca", "Ge", "Ge", "Ge", "Ge", "Ge", "Ge", "Ge", "Ge", "Ge", "Ge", "Ge", "Ge", "Ca", "Ca", "Ca", "Ca", "Ca", "Ca", "Ca", "Ca", "Ca", "Ca", "Ca", "Ca", "Ge", "Ge", "Ge", "Ge", "Ge", "Ge"], "cartesian_positions_angstrom": [[7.017, 5.308, -15.491], [2.503, 5.286, -15.387], [7.004, 1.047, -15.379], [2.496, 1.056, -15.364], [2.491, 9.514, -15.337], [6.996, 9.505, -15.353], [0.218, 3.226, -14.804], [0.229, 7.389, -14.811], [4.811, 3.219, -14.806], [4.779, 7.342, -14.79], [4.729, 11.612, -14.726], [0.242, 11.582, -14.667], [7.023, 1.077, -12.085], [0.366, 3.095, -12.046], [2.548, 1.135, -12.047], [2.651, 5.149, -12.046], [4.504, 7.396, -12.041], [6.675, 9.447, -11.976], [4.798, 3.163, -11.994], [8.183, 6.392, -12.016], [4.69, 11.63, -11.8], [2.572, 9.534, -11.86], [0.156, 11.464, -11.702], [6.982, 4.172, -10.526], [1.845, 7.77, -9.254], [6.706, 8.369, -9.052], [2.386, 1.598, -9.022], [6.939, 1.519, -8.974], [8.397, 6.058, -8.998], [0.223, 12.492, -8.977], [4.611, 0.038, -8.595], [4.422, 6.87, -8.623], [9.069, 11.069, -6.754], [6.795, 9.702, -6.621], [9.011, 4.752, -6.733], [6.773, 3.319, -6.692], [4.417, 10.938, -6.677], [2.145, 9.391, -6.867], [4.53, 4.834, -6.848], [2.285, 3.309, -6.732], [9.002, 12.537, -4.5], [6.751, 7.905, -4.5], [9.002, 6.213, -4.5], [6.751, 1.58, -4.5], [4.501, 12.537, -4.5], [2.25, 7.905, -4.5], [4.501, 6.213, -4.5], [2.25, 1.58, -4.5], [9.002, 11.068, -2.25], [6.751, 9.598, -2.25], [9.002, 4.744, -2.25], [6.751, 3.273, -2.25], [4.501, 11.068, -2.25], [2.25, 9.598, -2.25], [4.501, 4.744, -2.25], [2.25, 3.273, -2.25], [9.002, 12.537, 0.0], [6.751, 7.905, 0.0], [9.002, 6.213, 0.0], [6.751, 1.58, 0.0], [4.501, 12.537, 0.0], [2.25, 7.905, 0.0], [4.501, 6.213, 0.0], [2.25, 1.58, 0.0], [9.002, 11.068, 2.25], [6.751, 9.598, 2.25], [9.002, 4.744, 2.25], [6.751, 3.273, 2.25], [4.501, 11.068, 2.25], [2.25, 9.598, 2.25], [4.501, 4.744, 2.25], [2.25, 3.273, 2.25], [9.002, 12.537, 4.5], [6.751, 7.905, 4.5], [9.002, 6.213, 4.5], [6.751, 1.58, 4.5], [4.501, 12.537, 4.5], [2.25, 7.905, 4.5], [4.501, 6.213, 4.5], [2.25, 1.58, 4.5], [9.001, 10.985, 6.707], [6.744, 9.492, 6.801], [8.996, 4.787, 6.864], [6.806, 3.246, 6.763], [4.498, 10.976, 6.661], [2.255, 9.487, 6.805], [4.495, 4.635, 6.635], [2.183, 3.245, 6.763], [8.986, 0.283, 8.387], [4.488, 0.247, 8.35], [0.004, 6.58, 8.877], [4.515, 6.233, 8.721], [6.641, 8.032, 9.206], [2.373, 8.022, 9.212], [6.712, 1.656, 9.265], [2.263, 1.65, 9.267], [4.478, 3.795, 10.187], [4.486, 6.319, 11.774], [8.984, 6.307, 12.047], [4.487, 10.746, 12.222], [8.988, 10.767, 12.23], [6.8, 8.782, 12.316], [2.173, 8.781, 12.318], [2.238, 0.129, 12.423], [6.735, 0.129, 12.424], [8.986, 2.111, 12.473], [4.486, 2.169, 12.51], [6.86, 4.053, 12.629], [2.107, 4.054, 12.636], [4.486, 6.449, 15.083], [4.484, 10.65, 15.114], [8.984, 10.664, 15.136], [8.983, 6.439, 15.151], [8.985, 2.156, 15.29], [4.484, 2.196, 15.302], [2.237, 8.548, 15.675], [6.731, 8.55, 15.677], [6.732, 4.327, 15.756], [2.235, 4.327, 15.758], [6.733, 0.085, 15.771], [2.235, 0.085, 15.77], [6.732, 10.614, 17.374], [2.234, 10.615, 17.373], [6.735, 2.208, 17.423], [2.234, 2.206, 17.425], [6.728, 6.454, 17.345], [2.238, 6.454, 17.346], [4.485, 0.057, 18.021], [8.983, 0.062, 18.038], [4.483, 4.358, 18.012], [8.984, 4.342, 18.024], [4.482, 8.533, 17.992], [8.983, 8.537, 18.0], [6.734, 10.615, 20.536], [2.235, 10.622, 20.529], [6.754, 2.21, 20.497], [2.226, 2.211, 20.502], [6.73, 6.45, 20.522], [2.224, 6.438, 20.532], [4.493, 0.077, 21.082], [8.988, 0.083, 21.15], [4.493, 4.354, 21.087], [8.977, 4.339, 21.155], [4.478, 8.526, 21.165], [8.969, 8.528, 21.161]]}, "structure_relaxed_in_r2scan": {"lattice_angstrom": [[9.002, 0.0, 0.0], [0.0, 12.648, 0.0], [-2.521, -3.081, 38.054]], "species": ["Ge", "Ge", "Ge", "Ge", "Ge", "Ge", "Ca", "Ca", "Ca", "Ca", "Ca", "Ca", "Ca", "Se", "Ca", "Ca", "Se", "Ca", "Se", "Cd", "Se", "Ca", "Se", "Cd", "Te", "Te", "Te", "Te", "Cd", "Cd", "Cd", "Cd", "Se", "Cd", "Se", "Cd", "Se", "Cd", "Se", "Cd", "Cd", "Te", "Cd", "Te", "Cd", "Te", "Cd", "Te", "Se", "Cd", "Se", "Cd", "Se", "Cd", "Se", "Cd", "Cd", "Te", "Cd", "Te", "Cd", "Te", "Cd", "Te", "Se", "Cd", "Se", "Cd", "Se", "Cd", "Se", "Cd", "Cd", "Te", "Cd", "Te", "Cd", "Te", "Cd", "Te", "Se", "Cd", "Se", "Cd", "Se", "Cd", "Se", "Cd", "Cd", "Cd", "Cd", "Cd", "Te", "Te", "Te", "Te", "Cd", "Cd", "Te", "Se", "Se", "Ca", "Ca", "Ca", "Ca", "Se", "Se", "Ca", "Ca", "Ca", "Ca", "Ca", "Ca", "Ca", "Ca", "Ge", "Ge", "Ge", "Ge", "Ge", "Ge", "Ge", "Ge", "Ge", "Ge", "Ge", "Ge", "Ca", "Ca", "Ca", "Ca", "Ca", "Ca", "Ca", "Ca", "Ca", "Ca", "Ca", "Ca", "Ge", "Ge", "Ge", "Ge", "Ge", "Ge"], "cartesian_positions_angstrom": [[7.01, 5.317, -15.448], [2.509, 5.289, -15.348], [7.002, 1.041, -15.34], [2.5, 1.053, -15.329], [2.502, 9.519, -15.3], [6.994, 9.516, -15.311], [0.218, 3.229, -14.798], [0.233, 7.41, -14.821], [4.813, 3.216, -14.802], [4.787, 7.353, -14.781], [4.728, 11.621, -14.711], [0.246, 11.595, -14.668], [7.022, 1.08, -12.108], [0.374, 3.105, -12.032], [2.539, 1.132, -12.058], [2.667, 5.15, -12.126], [4.489, 7.399, -12.03], [6.676, 9.463, -11.993], [4.791, 3.149, -11.982], [8.21, 6.341, -12.05], [4.684, 11.632, -11.75], [2.559, 9.529, -11.881], [0.151, 11.462, -11.695], [6.976, 4.163, -10.522], [1.846, 7.791, -9.221], [6.706, 8.366, -9.051], [2.377, 1.582, -9.007], [6.926, 1.518, -8.968], [8.412, 6.063, -9.008], [0.207, 12.474, -9.001], [4.605, -0.02, -8.702], [4.418, 6.859, -8.657], [9.069, 11.077, -6.74], [6.798, 9.718, -6.633], [9.009, 4.751, -6.726], [6.766, 3.324, -6.708], [4.426, 10.959, -6.685], [2.158, 9.418, -6.876], [4.526, 4.834, -6.851], [2.283, 3.313, -6.744], [9.002, 12.537, -4.5], [6.751, 7.905, -4.5], [9.002, 6.213, -4.5], [6.751, 1.58, -4.5], [4.501, 12.537, -4.5], [2.25, 7.905, -4.5], [4.501, 6.213, -4.5], [2.25, 1.58, -4.5], [9.002, 11.068, -2.25], [6.751, 9.598, -2.25], [9.002, 4.744, -2.25], [6.751, 3.273, -2.25], [4.501, 11.068, -2.25], [2.25, 9.598, -2.25], [4.501, 4.744, -2.25], [2.25, 3.273, -2.25], [9.002, 12.537, 0.0], [6.751, 7.905, 0.0], [9.002, 6.213, 0.0], [6.751, 1.58, 0.0], [4.501, 12.537, 0.0], [2.25, 7.905, 0.0], [4.501, 6.213, 0.0], [2.25, 1.58, 0.0], [9.002, 11.068, 2.25], [6.751, 9.598, 2.25], [9.002, 4.744, 2.25], [6.751, 3.273, 2.25], [4.501, 11.068, 2.25], [2.25, 9.598, 2.25], [4.501, 4.744, 2.25], [2.25, 3.273, 2.25], [9.002, 12.537, 4.5], [6.751, 7.905, 4.5], [9.002, 6.213, 4.5], [6.751, 1.58, 4.5], [4.501, 12.537, 4.5], [2.25, 7.905, 4.5], [4.501, 6.213, 4.5], [2.25, 1.58, 4.5], [9.004, 10.986, 6.684], [6.75, 9.521, 6.814], [8.998, 4.803, 6.866], [6.805, 3.258, 6.78], [4.498, 11.005, 6.664], [2.254, 9.511, 6.824], [4.498, 4.642, 6.636], [2.189, 3.26, 6.779], [8.986, 0.218, 8.472], [4.491, 0.268, 8.376], [0.004, 6.598, 8.9], [4.519, 6.185, 8.796], [6.627, 8.04, 9.19], [2.389, 8.025, 9.202], [6.71, 1.694, 9.268], [2.268, 1.69, 9.265], [4.469, 3.793, 10.257], [4.474, 6.24, 11.873], [8.983, 6.32, 12.063], [4.485, 10.73, 12.253], [8.986, 10.749, 12.242], [6.792, 8.742, 12.341], [2.175, 8.742, 12.347], [2.231, 0.118, 12.457], [6.74, 0.116, 12.457], [8.984, 2.098, 12.498], [4.488, 2.16, 12.53], [6.883, 4.08, 12.652], [2.08, 4.082, 12.662], [4.482, 6.437, 15.094], [4.483, 10.658, 15.137], [8.985, 10.671, 15.151], [8.985, 6.437, 15.154], [8.984, 2.16, 15.312], [4.482, 2.2, 15.322], [2.23, 8.545, 15.69], [6.742, 8.549, 15.691], [6.735, 4.323, 15.775], [2.232, 4.32, 15.779], [6.736, 0.081, 15.79], [2.232, 0.084, 15.789], [6.734, 10.611, 17.366], [2.234, 10.614, 17.364], [6.732, 2.205, 17.42], [2.232, 2.202, 17.425], [6.727, 6.455, 17.332], [2.236, 6.454, 17.336], [4.483, 0.059, 18.012], [8.985, 0.063, 18.029], [4.482, 4.358, 17.999], [8.984, 4.339, 18.014], [4.481, 8.533, 17.974], [8.985, 8.538, 17.981], [6.731, 10.619, 20.48], [2.23, 10.626, 20.476], [6.748, 2.206, 20.459], [2.231, 2.206, 20.466], [6.731, 6.455, 20.471], [2.228, 6.444, 20.484], [4.493, 0.056, 21.046], [8.983, 0.08, 21.115], [4.499, 4.366, 21.044], [8.986, 4.336, 21.118], [4.479, 8.528, 21.122], [8.968, 8.529, 21.112]]}}, {"contact_face": "(110)", "contact_strains_percent": [-3.1, -6.1], "area_angstrom2": 85.4, "formula": "Ca33Cd33Ge24Se18Te20", "electron_barrier_eV": -0.34, "hole_barrier_eV": 1.44, "interface_energy_J_per_m2": -1.12, "k_mesh": [4, 2, 1], "largest_force_eV_per_angstrom": 0.103, "relaxation_settled": true, "thickest_mixed_layer_angstrom": 2.9, "contact_atoms": 57, "contact_atoms_over_3.6_angstrom_from_the_semiconductors": 37, "structure_from_the_learned_potential": {"lattice_angstrom": [[4.501, 6.324, 0.0], [-9.002, 6.324, 0.0], [2.501, 0.938, 43.641]], "species": ["Ge", "Ge", "Ge", "Ge", "Ge", "Ge", "Ge", "Ge", "Ca", "Ca", "Ca", "Ca", "Cd", "Se", "Se", "Se", "Te", "Ca", "Ca", "Ca", "Ca", "Cd", "Te", "Te", "Cd", "Cd", "Te", "Cd", "Se", "Cd", "Se", "Cd", "Se", "Cd", "Cd", "Te", "Cd", "Te", "Cd", "Te", "Se", "Cd", "Se", "Cd", "Se", "Cd", "Cd", "Te", "Cd", "Te", "Cd", "Te", "Se", "Cd", "Se", "Cd", "Se", "Cd", "Cd", "Te", "Cd", "Te", "Cd", "Te", "Se", "Cd", "Se", "Cd", "Se", "Cd", "Cd", "Cd", "Cd", "Te", "Te", "Te", "Cd", "Cd", "Cd", "Se", "Se", "Ca", "Ca", "Se", "Cd", "Ca", "Te", "Ca", "Te", "Te", "Te", "Ca", "Ca", "Ca", "Ca", "Ca", "Ge", "Ge", "Ge", "Ge", "Ge", "Ge", "Ge", "Ge", "Ca", "Ca", "Ca", "Ca", "Ca", "Ca", "Ca", "Ca", "Ge", "Ge", "Ge", "Ge", "Ge", "Ge", "Ge", "Ge", "Ca", "Ca", "Ca", "Ca", "Ca", "Ca", "Ca", "Ca"], "cartesian_positions_angstrom": [[-2.987, 8.599, -16.935], [-5.215, 5.432, -16.878], [-0.851, 2.228, -16.772], [1.437, 5.397, -16.666], [-0.695, 9.33, -16.267], [-2.957, 6.223, -16.176], [1.467, 2.951, -16.105], [3.764, 6.126, -16.048], [-2.851, 10.894, -14.914], [-5.154, 7.888, -14.893], [-0.849, 4.579, -14.705], [1.43, 7.812, -14.617], [0.267, 1.429, -13.824], [-5.965, 6.042, -12.935], [-3.754, 9.268, -12.783], [-2.86, 3.694, -12.746], [0.234, 6.151, -12.177], [3.358, 5.013, -11.969], [-3.202, 6.481, -12.041], [-1.04, 9.736, -11.678], [-0.531, 3.2, -11.128], [-6.967, 6.548, -10.542], [-6.671, 9.327, -9.756], [-2.286, 8.003, -9.256], [-4.585, 5.571, -9.155], [-4.473, 11.99, -8.948], [-1.961, 1.522, -8.979], [0.06, 6.663, -8.678], [-4.475, 4.634, -6.639], [-2.215, 9.48, -6.802], [-4.466, 10.897, -6.577], [2.211, 3.204, -6.865], [0.004, 4.797, -6.779], [-2.185, 3.249, -6.736], [-4.501, 6.213, -4.5], [-2.25, 7.905, -4.5], [-4.501, 12.537, -4.5], [-6.751, 7.905, -4.5], [0.0, 6.213, -4.5], [2.25, 7.905, -4.5], [-4.501, 4.744, -2.25], [-2.25, 9.598, -2.25], [-4.501, 11.068, -2.25], [2.25, 3.273, -2.25], [0.0, 4.744, -2.25], [-2.25, 3.273, -2.25], [-4.501, 6.213, 0.0], [-2.25, 7.905, 0.0], [-4.501, 12.537, 0.0], [-6.751, 7.905, 0.0], [0.0, 6.213, 0.0], [2.25, 7.905, 0.0], [-4.501, 4.744, 2.25], [-2.25, 9.598, 2.25], [-4.501, 11.068, 2.25], [2.25, 3.273, 2.25], [0.0, 4.744, 2.25], [-2.25, 3.273, 2.25], [-4.501, 6.213, 4.5], [-2.25, 7.905, 4.5], [-4.501, 12.537, 4.5], [-6.751, 7.905, 4.5], [0.0, 6.213, 4.5], [2.25, 7.905, 4.5], [-4.569, 4.663, 6.741], [-2.304, 9.435, 6.85], [-4.464, 11.014, 6.652], [2.324, 3.187, 6.8], [0.041, 4.675, 6.715], [-2.262, 3.281, 6.703], [0.083, 6.228, 8.778], [-4.516, 6.11, 8.875], [-4.452, 12.372, 8.94], [-2.178, 1.712, 9.061], [-2.259, 7.86, 9.364], [-6.624, 8.101, 9.384], [-2.838, 10.65, 10.497], [-5.809, 10.688, 10.727], [-0.135, 2.256, 11.119], [0.588, 5.037, 11.157], [-4.779, 4.707, 11.26], [0.544, 8.1, 11.835], [-4.429, 7.524, 12.013], [-3.992, 10.214, 12.978], [-0.285, 0.426, 13.125], [-0.29, 4.325, 13.768], [-1.839, 7.164, 14.002], [-5.849, 4.429, 14.049], [-3.024, 3.233, 14.549], [-6.68, 7.391, 14.524], [2.297, 5.487, 14.866], [-3.846, 8.847, 15.669], [0.256, 7.399, 16.408], [-2.796, 5.461, 16.772], [-0.09, -0.033, 16.893], [2.008, 3.108, 16.95], [-2.376, 10.627, 17.722], [-0.215, 4.65, 18.21], [-4.719, 7.57, 18.17], [2.163, 7.754, 18.484], [-2.309, 8.231, 18.569], [-4.808, 5.163, 18.84], [-0.055, 2.204, 18.878], [2.154, 5.321, 18.942], [-0.166, 6.941, 20.17], [-4.63, 9.997, 19.96], [-2.44, 3.788, 20.159], [-6.949, 6.865, 20.08], [0.853, 3.852, 21.26], [-3.726, 6.938, 21.161], [3.099, 7.001, 21.306], [-1.458, 10.075, 21.215], [-6.001, 8.582, 22.504], [-1.481, 5.476, 22.533], [-3.744, 11.724, 22.48], [0.778, 8.631, 22.556], [-3.682, 9.294, 23.122], [0.855, 6.194, 23.168], [-5.932, 6.15, 23.15], [-1.388, 3.036, 23.149], [-1.459, 7.83, 24.42], [3.025, 4.611, 24.467], [-3.701, 4.674, 24.414], [0.767, 1.452, 24.462], [-0.45, 4.746, 25.553], [-5.007, 7.867, 25.61], [1.817, 7.89, 25.576], [-2.762, 11.041, 25.586]]}, "structure_relaxed_in_r2scan": {"lattice_angstrom": [[4.501, 6.324, 0.0], [-9.002, 6.324, 0.0], [2.484, 0.97, 43.606]], "species": ["Ge", "Ge", "Ge", "Ge", "Ge", "Ge", "Ge", "Ge", "Ca", "Ca", "Ca", "Ca", "Cd", "Se", "Se", "Se", "Te", "Ca", "Ca", "Ca", "Ca", "Cd", "Te", "Te", "Cd", "Cd", "Te", "Cd", "Se", "Cd", "Se", "Cd", "Se", "Cd", "Cd", "Te", "Cd", "Te", "Cd", "Te", "Se", "Cd", "Se", "Cd", "Se", "Cd", "Cd", "Te", "Cd", "Te", "Cd", "Te", "Se", "Cd", "Se", "Cd", "Se", "Cd", "Cd", "Te", "Cd", "Te", "Cd", "Te", "Se", "Cd", "Se", "Cd", "Se", "Cd", "Cd", "Cd", "Cd", "Te", "Te", "Te", "Cd", "Cd", "Cd", "Se", "Se", "Ca", "Ca", "Se", "Cd", "Ca", "Te", "Ca", "Te", "Te", "Te", "Ca", "Ca", "Ca", "Ca", "Ca", "Ge", "Ge", "Ge", "Ge", "Ge", "Ge", "Ge", "Ge", "Ca", "Ca", "Ca", "Ca", "Ca", "Ca", "Ca", "Ca", "Ge", "Ge", "Ge", "Ge", "Ge", "Ge", "Ge", "Ge", "Ca", "Ca", "Ca", "Ca", "Ca", "Ca", "Ca", "Ca"], "cartesian_positions_angstrom": [[-2.996, 8.572, -16.916], [-5.228, 5.412, -16.868], [-0.863, 2.205, -16.748], [1.435, 5.383, -16.63], [-0.708, 9.31, -16.235], [-2.976, 6.203, -16.12], [1.467, 2.928, -16.112], [3.777, 6.1, -16.094], [-2.87, 10.88, -14.921], [-5.182, 7.867, -14.901], [-0.891, 4.556, -14.702], [1.407, 7.812, -14.592], [0.236, 1.416, -13.846], [-6.04, 6.065, -12.938], [-3.794, 9.271, -12.786], [-2.92, 3.688, -12.688], [0.252, 6.072, -12.179], [3.356, 5.035, -12.01], [-3.242, 6.482, -12.102], [-1.114, 9.814, -11.619], [-0.544, 3.128, -11.169], [-6.942, 6.542, -10.486], [-6.663, 9.344, -9.723], [-2.301, 7.945, -9.233], [-4.567, 5.664, -9.126], [-4.518, 11.963, -8.965], [-1.987, 1.516, -8.95], [0.06, 6.597, -8.748], [-4.474, 4.656, -6.643], [-2.196, 9.485, -6.822], [-4.45, 10.899, -6.561], [2.216, 3.241, -6.851], [0.0, 4.799, -6.76], [-2.195, 3.262, -6.746], [-4.501, 6.213, -4.5], [-2.25, 7.905, -4.5], [-4.501, 12.537, -4.5], [-6.751, 7.905, -4.5], [0.0, 6.213, -4.5], [2.25, 7.905, -4.5], [-4.501, 4.744, -2.25], [-2.25, 9.598, -2.25], [-4.501, 11.068, -2.25], [2.25, 3.273, -2.25], [0.0, 4.744, -2.25], [-2.25, 3.273, -2.25], [-4.501, 6.213, 0.0], [-2.25, 7.905, 0.0], [-4.501, 12.537, 0.0], [-6.751, 7.905, 0.0], [0.0, 6.213, 0.0], [2.25, 7.905, 0.0], [-4.501, 4.744, 2.25], [-2.25, 9.598, 2.25], [-4.501, 11.068, 2.25], [2.25, 3.273, 2.25], [0.0, 4.744, 2.25], [-2.25, 3.273, 2.25], [-4.501, 6.213, 4.5], [-2.25, 7.905, 4.5], [-4.501, 12.537, 4.5], [-6.751, 7.905, 4.5], [0.0, 6.213, 4.5], [2.25, 7.905, 4.5], [-4.606, 4.682, 6.715], [-2.371, 9.49, 6.858], [-4.537, 11.017, 6.632], [2.291, 3.168, 6.858], [0.002, 4.626, 6.639], [-2.318, 3.271, 6.773], [-0.036, 6.23, 8.686], [-4.652, 6.093, 8.916], [-4.278, 12.188, 9.054], [-2.206, 1.57, 8.993], [-2.317, 7.855, 9.212], [-6.606, 8.263, 9.46], [-2.496, 10.701, 10.465], [-6.264, 11.162, 10.844], [-0.166, 2.28, 11.102], [-0.046, 5.049, 11.087], [-4.421, 4.736, 11.325], [0.735, 8.054, 11.865], [-4.345, 7.636, 11.95], [-3.644, 10.198, 13.011], [-0.292, 0.111, 12.789], [-0.316, 4.288, 13.739], [-1.807, 7.112, 14.083], [-5.618, 4.54, 13.997], [-2.958, 3.159, 14.65], [-6.64, 7.434, 14.469], [2.324, 5.404, 14.789], [-3.763, 8.902, 15.644], [0.33, 7.3, 16.385], [-2.692, 5.458, 16.759], [-0.085, -0.029, 16.807], [2.034, 3.062, 16.901], [-2.437, 10.694, 17.918], [-0.188, 4.613, 18.209], [-4.677, 7.602, 18.175], [2.195, 7.716, 18.468], [-2.291, 8.278, 18.592], [-4.741, 5.177, 18.785], [-0.017, 2.177, 18.864], [2.166, 5.272, 18.906], [-0.148, 6.916, 20.122], [-4.649, 9.995, 19.965], [-2.429, 3.758, 20.11], [-6.934, 6.833, 20.034], [0.852, 3.833, 21.234], [-3.707, 6.933, 21.132], [3.104, 6.985, 21.267], [-1.461, 10.083, 21.15], [-6.0, 8.577, 22.5], [-1.484, 5.461, 22.528], [-3.752, 11.729, 22.499], [0.774, 8.624, 22.538], [-3.684, 9.301, 23.097], [0.844, 6.192, 23.148], [-5.934, 6.149, 23.102], [-1.405, 3.029, 23.139], [-1.472, 7.827, 24.412], [3.007, 4.623, 24.476], [-3.717, 4.669, 24.407], [0.75, 1.455, 24.462], [-0.485, 4.761, 25.568], [-5.014, 7.875, 25.593], [1.784, 7.893, 25.599], [-2.773, 11.047, 25.572]]}}], "notes_on_the_results": {"notes": ["in cells 1 and 2 the two interfaces together are rich in the semiconductor's anions, as the search could choose among a face's endings and add atoms; a real contact with fewer to draw on could have another barrier", "at electron barriers under 0.14 eV the Fermi level is inside r²SCAN's own conduction band, whose electrons may hold the barrier up", "in 1 of its 2 cells the two crystals have mixed, so the interface isn't abrupt: the barrier there is that of the mixed layer found, and not of the contact's own crystal and face, and the interface energy includes the heat of that reaction, as far as this thin cell and short search let it go", "the search could add or remove atoms at the chemical potentials given, as if from a reservoir, and the interface energy includes what that gained; had the two crystals been their only source, with pure elements left over or the alloy's proportions shifted, the same cells would give −0.26 J/m², or less if those elements reacted in turn"]}, "run_times": ["structure search with the learned potential PET-MAD, 3 runs (128 to 155 atoms): 731 to 830 s each on 16 vCPUs (AMD EPYC, Intel Xeon).", "r²SCAN relaxation in our DFT code, 2 runs (128 to 145 atoms): 332 to 746 s each on 16 vCPUs (AMD EPYC, Intel Xeon).", "r²SCAN single point in our DFT code (145 atoms): 274 s on 60 vCPUs (AMD EPYC).", "r²SCAN single point in our DFT code (128 atoms): 721 s on 16 vCPUs (Intel Xeon)."]}